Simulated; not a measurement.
{"formula": "K2NaGa3F12", "space_group": "R-3m", "property": "relaxed structure and formation energy", "method": {"name": "r²SCAN", "program": "dft", "known_error": "On oxides and halides in our tests, it missed measured formation enthalpies by 0.07 eV per atom and volumes by 1% on average. Its competing phases and elements may have used any of our builds. Put on one zero, their energies agreed within 0.13 meV per atom in nine of ten, but about one magnetic run in fifty ended in another state."}, "notes": ["A learned potential took the relaxation's first steps, and DFT finished it. No distortion of lower symmetry was looked for, except any that an order of spins or orbitals brings, so the crystal may be unstable against one.", "The hull is built from a list of measured and predicted phases of these elements, in the same method. Most of those were relaxed by a learned potential and then loosely by DFT, which in a few left the potential's cell as it was.", "A label such as F1 counts that element's sites, in the structure's order.", "The formation energy is relative to bcc K, bcc Na, α-Ga and F₂ molecules.", "The gap of a halide in r²SCAN is typically 25 to 35% too narrow, by our tests."], "values": {"formation_energy_eV_per_atom": -2.988, "energy_above_hull_meV_per_atom": 28, "cohesive_energy_eV_per_atom": 4.2, "band_gap_eV": 6.37, "gap_is_direct": false, "least_direct_gap_eV": 6.44, "density_g_per_cm3": 3.39, "volume_Å3_per_atom": 14.64, "magnetic_order": "none", "dimensions_of_bonding": 3, "is_polar": false, "nearest_neighbours_Å": {"Ga–F": 1.83, "Na–F": 2.38, "K–F": 2.67}, "neighbours": {"K": "9 F (3 at 2.67, 3 at 3.36 and 3 at 3.42 Å) [6 more F at 3.67 Å]", "Na": "6 F at 2.38 Å", "Ga": "6 F (2 at 1.83 and 4 at 1.92 Å) [GaF₆ octahedron, angles 85 to 95°]", "F1": "2 Ga at 1.92 Å (145° apart) and 2 K at 3.36 and 3.42 Å", "F2": "1 Ga at 1.83 Å, 1 Na at 2.38 Å and 1 K at 2.67 Å"}, "shortest_distances_of_other_pairs_Å": {"Na–Ga": 3.54, "Ga–Ga": 3.66}, "lowest_mixture_of_other_formulas": [{"formula": "KGaF4", "space_group": "Pnma", "share_of_atoms": 0.667, "formation_energy_eV_per_atom": -3.027, "structure_is_from": "the Materials Project"}, {"formula": "NaGaF4", "space_group": "Pbcn", "share_of_atoms": 0.333, "formation_energy_eV_per_atom": -2.979, "structure_is_by_analogy": true}], "energy_above_that_mixture_meV_per_atom": 23}, "structure": {"cell": {"a": 7.311, "c": 17.073}, "sites": [["K", "6c", 0, 0, 0.3724], ["Na", "3a", 0, 0, 0], ["Ga", "9d", 0.5, 0, 0.5], ["F", "18h", 0.1284, 0.8716, 0.1636], ["F", "18h", 0.1636, 0.8364, 0.7262]], "relaxed_in": "r²SCAN", "before_relaxation": {"source": "a calculated one from the Alexandria database", "space_group": "R-3m", "cell": {"a": 7.451, "c": 17.324}, "sites": [["K", "6c", 0, 0, 0.3705], ["Na", "3a", 0, 0, 0], ["Ga", "9d", 0.5, 0, 0.5], ["F", "18h", 0.1287, 0.8713, 0.1643], ["F", "18h", 0.1644, 0.8356, 0.7264]]}}, "notes_on_the_results": {"notes": ["Through its 6 F, Na shares corners with 6 Ga. Through its 6 F, Ga shares corners with 2 Na and 4 Ga (Ga–F–Ga 145°). That count leaves out K.", "The crystal lies 28 meV per atom above another structure of this formula, one built by analogy with a form of K₂NaAl₃F₁₂, in space group P2_1/m. That structure has a formation energy of −3.016 eV per atom and 13.8 Å³ per atom, and is listed with 36 atoms in its primitive cell. On its own mesh of k-points, that structure's gap is 6.5 eV in r²SCAN.", "No moments survive from a start with parallel spins.", "The band gap is indirect, from the zone-boundary point k = (0, 0, 1.5) to Γ. The least direct gap lies at Γ. Here k is in the reciprocal axes of the conventional cell."]}, "run_times": {"relaxation_and_ground_state": ["The learned potential PET-MAD, first guess at the structure, which DFT may not use (18 atoms): 17 s on 4 vCPUs (AMD EPYC).", "r²SCAN single point, 2 runs (18 atoms): 13 s (50 k-points, spin-polarised) and 18 s (175 k-points) on 4 vCPUs (Intel Xeon).", "r²SCAN relaxation (18 atoms, 50 k-points, 6 steps): 16 s on 4 vCPUs (Intel Xeon).", "r²SCAN single point with band energies, 2 runs (18 atoms, 50 k-points): 11 s (bands at 13 k-points) and 17 s (bands at 33 k-points) on 4 vCPUs (Intel Xeon).", "Together these used 6.1 vCPU-minutes."]}}